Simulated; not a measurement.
{"material": "amorphous SiO₂/largely crystalline HfO₂ with an oxide layer of 75% La and 25% Zr", "family": "dipole layers between amorphous silica and largely crystalline hafnia", "design": {"dopant": "La", "codopant": "Zr", "share": 25}, "added_cations_1e14_per_cm2": {"La": 5.44, "Zr": 1.81}, "method": "Learned potentials made this structure. NEP89 quenched the two films, and PET-MAD relaxed them, and then, with every mass set to 25 u, melted the middle of the stack at 5000 K, held it at 3200 K for 4.5 ps, cooled it to 1400 K in 9 ps and then to 100 K, and relaxed it. r²SCAN at 500 eV (PAW, Γ point, dipole correction) then relaxed it for up to 12 steps, towards 0.12 eV/Å. Atoms tagged 0 stayed where the potentials put them, and those tagged 2 moved as one body. The undoped stacks' and crystalline oxides' values were calculated beforehand in the DFT code, with the same PAW files. A threshold shift is the vacuum step of a blank, which is the same stack with a layer of HfO₂, less this stack's.", "check_against_measurements": "This method missed its check: for six elements, differences between mean shifts were 0.32 V off, where 0.25 was allowed and predicting no change gives 0.44. That supports a large change's direction, and not its size. The other quantities are unchecked. No measured shift was compared for Zr.", "limits": "There is no silicon channel, gate metal or fixed charge, and the layer was put at the interface by hand. The potentials have no explicit long-range electrostatics. PET-MAD's energies favour large dipoles more than r²SCAN's do, so it probably exaggerates differences between layers. The slab's free faces can set its gap. The melt's height is fixed by an assumed volume for each oxide, which the added thickness mostly repeats.", "note": "This is one small glass. Its step scatters from glass to glass by 0.6 to 1.2 V, depending on the layer, so only the mean of many is a prediction. A state's shares are as the DFT code divides it among the atoms, and another division would give other shares.", "zero_of_the_shifts": "The blank only adds HfO₂ to HfO₂, which should shift nothing, yet its vacuum step lies 0.26 ± 0.05 V from that of the stack with no layer, for an unknown cause. So the zero of these shifts is unsure by about that much, and those from the blank were mostly more negative than the measured ones.", "threshold_shift_of_all_cells_V": {"mean": -0.582, "standard_error": 0.071, "cells": 128, "mean_from_the_stack_with_no_layer": -0.317}, "r2SCAN": {"vacuum_step_hafnia_less_silica_eV": -3.107, "slab_gap_eV": 2.633, "highest_filled_state_shares": {"Si": 0.03, "O": 0.94, "Hf": 0.0, "La": 0.03, "Zr": 0.0}, "lowest_empty_state_shares": {"Si": 0.0, "O": 0.06, "Hf": 0.02, "La": 0.92, "Zr": 0.0}, "threshold_shift_V": 1.312, "largest_force_left_eV_per_angstrom": 0.297, "dopants": {"La": {"effective_coordination_number": 4.88, "oxygen_bond_angstrom": 2.444, "share_of_its_oxygens_on_Si": 0.48, "share_of_its_oxygens_on_Hf": 0.6}, "Zr": {"effective_coordination_number": 4.96, "oxygen_bond_angstrom": 2.071, "share_of_its_oxygens_on_Si": 0.4, "share_of_its_oxygens_on_Hf": 0.6}}, "Si_O_Si_bridges": 39, "oxygens_on_one_Si": 18, "O_O_bonds": 0}, "structure_from_the_learned_potentials": {"cell_angstrom": [10.5, 10.5, 30.0], "elements": "Si O O Si O O Si O O O O O O O O O O O Si Si O Si O O O O Si Si O O Si O O Si Si O Si O Si Si O O O O Si Si O O O O O O O Si Si O O O Si Si Si O O Si O O O Si O O O Si O O O O Hf O O O O Hf O O O O Hf O O O O O O Hf O Hf O O Hf O O O O Hf Hf Hf Hf Hf O Hf Hf Hf Hf O Hf Hf Hf O Hf O O O O Hf O Hf O O O O O O O O O O Hf O O Hf O Hf O O O O O La O O La O Zr O O La O O O O La La Zr O La", "tags": "001001101000110110010000100110111011001001111000011011011100100101110101111211211112112222121222212212221121211121221122111221112212122211222112111111111111111111111", "positions_angstrom": [[9.808, 4.388, 6.282], [6.827, 3.411, 8.076], [9.294, 3.233, 17.237], [0.954, 9.727, 6.73], [6.502, 7.398, 5.734], [6.624, 4.346, 10.429], [2.998, 4.51, 9.517], [2.878, 5.903, 8.638], [8.57, 7.564, 10.067], [0.759, 0.532, 5.744], [5.803, 4.938, 6.286], [9.678, 7.114, 7.738], [4.702, 7.075, 12.754], [0.824, 7.795, 15.584], [9.866, 4.404, 7.897], [4.963, 7.09, 10.153], [9.46, 10.069, 12.384], [4.779, 7.23, 7.571], [6.358, 0.833, 6.718], [0.326, 9.273, 12.189], [8.28, 4.0, 5.888], [10.03, 7.358, 6.175], [0.396, 3.266, 5.79], [7.738, 0.859, 7.617], [6.036, 1.838, 10.136], [0.888, 8.255, 6.049], [6.811, 3.658, 6.48], [9.56, 6.688, 11.021], [2.949, 8.361, 9.26], [4.859, 0.7, 7.434], [10.473, 4.357, 9.384], [6.316, 1.538, 13.759], [2.792, 2.683, 20.521], [3.263, 0.778, 7.868], [5.87, 3.236, 9.395], [3.363, 4.881, 11.062], [3.914, 7.117, 8.914], [10.159, 9.804, 7.752], [10.132, 8.836, 15.964], [6.037, 6.415, 6.929], [4.265, 3.652, 8.895], [7.895, 3.01, 12.35], [5.968, 4.35, 13.379], [1.512, 3.806, 9.421], [5.052, 8.046, 11.463], [0.844, 1.93, 6.595], [7.196, 6.24, 8.088], [6.655, 10.052, 5.737], [10.175, 5.834, 5.608], [1.276, 9.636, 10.864], [0.062, 5.824, 10.106], [2.39, 1.992, 7.158], [6.535, 8.598, 11.696], [2.776, 9.62, 10.262], [7.415, 8.677, 6.131], [10.325, 7.645, 12.048], [9.316, 3.613, 10.286], [3.151, 0.53, 9.502], [9.21, 0.554, 8.264], [8.287, 7.394, 8.506], [8.219, 4.119, 16.267], [6.299, 2.237, 5.873], [8.869, 8.301, 5.487], [5.632, 0.393, 14.716], [10.222, 1.77, 7.794], [4.014, 0.718, 14.864], [8.531, 5.629, 11.816], [6.929, 3.073, 13.679], [7.6, 8.695, 7.773], [8.997, 0.439, 9.815], [2.43, 9.941, 7.398], [8.056, 4.156, 11.169], [7.629, 2.844, 19.45], [6.03, 6.875, 15.803], [6.758, 4.395, 17.015], [6.3, 8.968, 24.502], [0.543, 1.689, 16.955], [2.766, 0.166, 20.889], [2.802, 8.971, 24.504], [9.928, 0.013, 20.884], [3.049, 3.334, 13.367], [10.296, 9.314, 19.178], [1.062, 2.991, 18.688], [4.546, 6.565, 22.499], [4.688, 5.602, 18.46], [8.18, 5.408, 18.883], [4.545, 2.567, 24.076], [9.798, 6.529, 24.461], [1.048, 9.29, 22.69], [2.798, 3.716, 24.513], [6.634, 7.832, 19.493], [6.296, 1.274, 24.446], [9.76, 5.266, 20.889], [2.799, 10.405, 22.97], [1.041, 1.319, 22.491], [6.3, 10.406, 22.974], [4.544, 1.315, 22.49], [3.419, 5.851, 14.748], [9.8, 10.409, 22.977], [9.8, 8.973, 24.508], [9.838, 2.49, 20.539], [4.549, 9.288, 22.685], [8.049, 1.318, 22.494], [4.55, 7.821, 24.08], [2.926, 4.122, 19.033], [8.163, 1.107, 20.324], [1.046, 2.567, 24.081], [1.142, 1.524, 20.389], [6.293, 3.716, 24.503], [0.883, 6.582, 20.339], [7.986, 6.669, 20.403], [9.681, 3.971, 19.213], [8.051, 7.822, 24.081], [6.295, 5.399, 20.795], [6.297, 5.156, 22.98], [2.797, 5.157, 22.986], [4.416, 1.261, 20.367], [3.692, 8.751, 16.605], [1.049, 7.823, 24.086], [9.796, 1.277, 24.451], [9.02, 5.426, 15.803], [4.567, 10.382, 18.923], [1.049, 3.043, 15.564], [9.798, 5.159, 22.987], [8.052, 6.567, 22.498], [6.341, 4.308, 19.023], [2.74, 5.568, 20.545], [6.296, 0.482, 20.87], [8.049, 4.041, 22.693], [8.053, 9.29, 22.688], [4.756, 2.983, 19.12], [2.799, 6.528, 24.457], [2.862, 4.495, 17.039], [2.794, 1.274, 24.441], [1.048, 4.043, 22.699], [6.302, 6.526, 24.451], [4.767, 5.348, 16.306], [0.833, 0.463, 18.688], [4.544, 4.038, 22.688], [8.047, 2.57, 24.08], [9.796, 3.718, 24.513], [4.047, 0.051, 17.052], [2.557, 1.391, 16.892], [1.044, 6.57, 22.503], [1.393, 9.317, 13.4], [6.006, 0.311, 16.341], [0.648, 5.472, 18.663], [3.128, 8.4, 14.352], [7.853, 3.199, 14.986], [9.668, 8.354, 17.514], [7.215, 8.798, 17.264], [8.394, 10.312, 18.805], [3.072, 2.684, 15.21], [3.909, 9.254, 11.443], [8.654, 8.64, 15.265], [4.453, 7.404, 20.085], [4.798, 3.491, 15.621], [1.576, 8.206, 19.526], [10.499, 10.442, 16.115], [5.846, 9.414, 14.166], [0.808, 5.52, 16.207], [7.184, 7.473, 13.822], [4.075, 4.941, 12.91], [9.639, 7.793, 20.369], [7.506, 0.37, 11.36]]}, "structure_after_r2SCAN": {"cell_angstrom": [10.5, 10.5, 30.0], "elements": "Si O O Si O O Si O O O O O O O O O O O Si Si O Si O O O O Si Si O O Si O O Si Si O Si O Si Si O O O O Si Si O O O O O O O Si Si O O O Si Si Si O O Si O O O Si O O O Si O O O O Hf O O O O Hf O O O O Hf O O O O O O Hf O Hf O O Hf O O O O Hf Hf Hf Hf Hf O Hf Hf Hf Hf O Hf Hf Hf O Hf O O O O Hf O Hf O O O O O O O O O O Hf O O Hf O Hf O O O O O La O O La O Zr O O La O O O O La La Zr O La", "tags": "001001101000110110010000100110111011001001111000011011011100100101110101111211211112112222121222212212221121211121221122111221112212122211222112111111111111111111111", "positions_angstrom": [[9.808, 4.388, 6.282], [6.827, 3.411, 8.076], [8.749, 3.801, 17.148], [0.954, 9.727, 6.73], [6.502, 7.398, 5.734], [6.658, 4.408, 10.367], [2.994, 4.508, 9.515], [2.878, 5.903, 8.638], [8.564, 7.563, 10.073], [0.759, 0.532, 5.744], [5.803, 4.938, 6.286], [9.678, 7.114, 7.738], [4.54, 7.149, 12.796], [0.136, 8.158, 15.524], [9.866, 4.404, 7.897], [4.933, 7.123, 10.183], [9.311, 9.982, 12.365], [4.779, 7.23, 7.571], [6.358, 0.833, 6.718], [0.227, 9.296, 12.122], [8.28, 4.0, 5.888], [10.03, 7.358, 6.175], [0.396, 3.266, 5.79], [7.738, 0.859, 7.617], [6.004, 1.901, 10.166], [0.888, 8.255, 6.049], [6.811, 3.658, 6.48], [9.566, 6.691, 11.018], [2.928, 8.356, 9.243], [4.859, 0.7, 7.434], [10.474, 4.356, 9.382], [6.03, 1.759, 13.684], [2.204, 3.188, 20.426], [3.263, 0.778, 7.868], [5.87, 3.286, 9.39], [3.353, 4.884, 11.067], [3.914, 7.117, 8.914], [10.159, 9.804, 7.752], [9.536, 9.264, 15.924], [6.037, 6.415, 6.929], [4.265, 3.652, 8.895], [7.817, 3.099, 12.364], [5.707, 4.445, 13.044], [1.511, 3.8, 9.421], [4.922, 8.084, 11.481], [0.844, 1.93, 6.595], [7.196, 6.24, 8.088], [6.655, 10.052, 5.737], [10.175, 5.834, 5.608], [1.158, 9.631, 10.775], [0.066, 5.827, 10.103], [2.39, 1.992, 7.158], [6.379, 8.68, 11.791], [2.675, 9.621, 10.216], [7.415, 8.677, 6.131], [10.363, 7.634, 12.042], [9.321, 3.62, 10.302], [3.121, 0.533, 9.502], [9.21, 0.554, 8.264], [8.287, 7.394, 8.506], [7.637, 4.559, 16.146], [6.299, 2.237, 5.873], [8.869, 8.301, 5.487], [5.215, 0.764, 14.678], [10.222, 1.77, 7.794], [3.641, 1.255, 14.856], [8.548, 5.646, 11.827], [6.672, 3.262, 13.523], [7.6, 8.695, 7.773], [8.98, 0.455, 9.818], [2.43, 9.941, 7.398], [8.056, 4.2, 11.146], [7.069, 3.341, 19.346], [5.529, 7.291, 15.744], [6.176, 4.796, 16.914], [5.726, 9.483, 24.419], [-0.0, 2.096, 16.87], [2.199, 0.667, 20.813], [2.227, 9.486, 24.421], [9.358, 0.506, 20.811], [2.292, 3.85, 13.419], [9.692, 9.789, 19.115], [0.48, 3.404, 18.594], [3.972, 7.08, 22.416], [4.059, 6.084, 18.386], [7.61, 5.918, 18.769], [3.97, 3.082, 23.993], [9.224, 7.044, 24.378], [0.474, 9.805, 22.608], [2.224, 4.231, 24.43], [5.995, 8.302, 19.419], [5.722, 1.79, 24.364], [9.194, 5.742, 20.789], [2.224, 10.92, 22.887], [0.466, 1.834, 22.408], [5.726, 10.921, 22.891], [3.97, 1.83, 22.407], [2.838, 6.394, 14.809], [9.225, 10.924, 22.894], [9.226, 9.488, 24.425], [9.262, 2.974, 20.44], [3.975, 9.803, 22.602], [7.474, 1.834, 22.411], [3.976, 8.336, 23.997], [2.305, 4.603, 18.951], [7.586, 1.61, 20.232], [0.472, 3.082, 23.998], [0.563, 1.994, 20.294], [5.719, 4.231, 24.42], [0.316, 7.042, 20.254], [7.376, 7.15, 20.305], [9.116, 4.455, 19.113], [7.477, 8.337, 23.998], [5.791, 5.814, 20.729], [5.722, 5.671, 22.896], [2.223, 5.672, 22.903], [3.849, 1.763, 20.284], [3.329, 9.134, 16.667], [0.475, 8.338, 24.002], [9.222, 1.792, 24.368], [8.359, 5.888, 15.57], [3.978, 10.854, 18.87], [0.495, 3.457, 15.512], [9.224, 5.674, 22.904], [7.477, 7.082, 22.415], [5.76, 4.785, 18.938], [2.165, 6.068, 20.499], [5.721, 0.996, 20.79], [7.475, 4.556, 22.61], [7.478, 9.805, 22.605], [4.199, 3.457, 19.059], [2.224, 7.043, 24.374], [2.419, 4.701, 16.913], [2.22, 1.789, 24.358], [0.473, 4.558, 22.616], [5.727, 7.041, 24.368], [4.214, 5.852, 16.224], [0.289, 0.885, 18.625], [3.97, 4.554, 22.605], [7.472, 3.085, 23.997], [9.222, 4.233, 24.43], [3.543, 0.476, 16.971], [1.98, 1.741, 16.776], [0.47, 7.085, 22.42], [1.272, 9.512, 13.322], [5.551, 0.726, 16.32], [0.221, 5.878, 18.576], [3.033, 8.693, 14.243], [7.379, 3.518, 14.942], [9.067, 8.813, 17.475], [6.605, 9.203, 17.166], [7.837, 10.8, 18.748], [2.547, 3.164, 15.201], [3.754, 9.256, 11.458], [8.058, 9.104, 15.226], [3.73, 8.039, 19.865], [4.281, 4.207, 15.123], [1.06, 8.658, 19.471], [9.937, 10.854, 16.042], [5.324, 9.753, 14.18], [0.273, 5.926, 15.974], [6.947, 7.622, 13.841], [3.794, 5.095, 12.981], [9.068, 8.254, 20.285], [7.454, 0.451, 11.331]]}, "run_times": ["melt and quench of 2 cells with the learned potential PET-MAD, 64 runs (165 atoms): 2,070 to 5,464 s each on 4 vCPUs (AMD EPYC, Intel Xeon).", "r²SCAN relaxation, 128 runs (165 atoms): 116 to 907 s each on 16 vCPUs (AMD EPYC, Intel Xeon).", "HSE06 single point, 4 runs (165 atoms): 551 to 879 s each on 16 vCPUs (AMD EPYC, Intel Xeon)."]}